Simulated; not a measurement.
{"formula": "SrSnIrO6", "space_group": "P-31c", "property": "electronic permittivity and Born charges", "method": {"name": "HSE06 perturbation theory, with the ions held, on the structure from r²SCAN, in its magnetic order and averaged over that order's domains", "program": "dft", "known_error": "In our tests of HSE06 on 15 magnetic insulators, beside four in which it gave no value or didn't finish, the electronic permittivity was typically 6% from the measured one, and no crystal's mean error was much over 10%, except in two compounds of Eu, whose values were 20 and 51% too high, but no tested crystal had a moment on a 4d or 5d metal."}, "notes": ["The indices and the reflectance, at normal incidence, hold well below the gap and above the vibrations, and the polarisability is by Clausius and Mossotti's relation. A single permittivity is a mean over directions, and the single index and the reflectance follow from the mean electronic permittivity. The principal indices are listed lowest first, and the birefringence is their spread.", "Tensors have x along a and y in the plane of a and b, and a Born tensor is that of the atom at its site's listed position, with a row for each direction of the field.", "The structure's stability wasn't tested in HSE06.", "The values leave out spin–orbit coupling.", "The remaining notes are on the crystal's structure and ground state.", "The magnetic orders were compared without spin–orbit coupling, which is strong on Ir, and can change which is lowest.", "r²SCAN can choose the wrong magnetic order, or give one to a crystal that really has none."], "caution": "Some of these results are doubtful; see the notes after them.", "structure": {"cell": {"a": 5.324, "c": 10.636}, "sites": [["Sr", "2b", 0, 0, 0], ["Sn", "2c", "1/3", "2/3", 0.25], ["Ir", "2d", "2/3", "1/3", 0.25], ["O", "12i", 0.0195, 0.3833, 0.6477]], "relaxed_in": "r²SCAN", "starting_structure": "a calculated one from the Alexandria database"}, "values": {"electronic_permittivity": 4.86, "refractive_index": 2.2, "principal_refractive_indices": [1.882, 2.349, 2.349], "birefringence": 0.467, "reflectance_below_the_gap": 0.141, "electronic_polarisability_Å3_per_formula_unit": 17.5, "electronic_permittivity_tensor": [[5.52, 0, 0], [0, 5.52, 0], [0, 0, 3.54]], "born_charges_e": [{"site": "Sr", "mean": 2.89, "tensor": [[2.49, -0.52, 0], [0.52, 2.49, 0], [0, 0, 3.69]]}, {"site": "Sn", "mean": 4.37, "tensor": [[6.07, 0, 0], [0, 6.07, 0], [0, 0, 0.96]]}, {"site": "Ir", "mean": 5.65, "tensor": [[6.47, 0, 0], [0, 6.47, 0], [0, 0, 4.0]]}, {"site": "O", "mean": -2.15, "tensor": [[-2.65, -1.2, -0.61], [-0.92, -2.36, -0.68], [-0.28, -0.8, -1.44]]}]}, "ground_state": {"method": "r²SCAN", "program": "dft", "energy_above_hull_meV_per_atom": 29, "magnetic_order": "antiferromagnetic", "kind_of_order_is_decided_in_this_method": false}, "notes_on_the_results": {"notes": ["Where the gap without exact exchange is narrow or closed, as it is here, HSE06's electronic permittivity can be far off.", "The remaining notes are on the crystal's structure and ground state.", "The magnetic order is undecided, since the states that were compared may fill their orbitals differently.", "Without a U, the gap in r²SCAN of a compound with moments on an open d shell can be several times too narrow."]}, "run_times": {"this_property": ["HSE06 single point (36 atoms, 16 k-points, spin-polarised): 60 s on 16 vCPUs (AMD EPYC).", "HSE06 DFPT permittivity and Born charges with their ground state (36 atoms, 16 k-points, further k-points of its own for the field's response, spin-polarised): 20 min on 32 vCPUs (Intel Xeon).", "Together these used 11 vCPU-hours."]}}